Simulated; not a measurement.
{"layers_of": "chd", "formula": "C6H8", "series": "Only the coverage changes.", "abbreviations": {"chd": "1,3-cyclohexadiene, C6H8"}, "face": "Ir(111)", "about": "Part of a network of reactions for the thermal atomic layer deposition of Ir on itself. The slab was cut from the crystal at rev-vdW-DF2's lattice (a = 3.859 Å), and is 11.1 Å thick, with its lowest 67% of atoms held. In rev-vdW-DF2's tests of this slab with Cl, CO and an adatom, a finer k-mesh than the energies' moved an energy of adsorption by up to 0.02 eV (1.0%), a wider cell (where the site was the same) by 0.05 eV (2.3%), and more held layers by 0.06 eV (2.9%), where the percentages are of those energies' mean size.", "method": "Plane-wave PAW DFT in our DFT code. rev-vdW-DF2 made the structures and vibrations, from starts that learned potentials proposed, and r²SCAN+rVV10, optB88-vdW and RPBE are single points on those structures. optB88-vdW is close kin to rev-vdW-DF2, so their agreement shows little. RPBE has no dispersion, so it binds large fragments too weakly, to the slab and to each other. A star marks what is adsorbed. Energies are electronic, with no zero-point energy unless they say so. PET-MAD ran with D3 dispersion. The slab is Ir96, with its lowest 64 atoms held, in a cell of 1.03 nm² by 30 Å, with a dipole correction. Its k-mesh is 2×2 shifted for structures and 3×3 shifted for energies, which are extrapolated from a Gaussian smearing of 0.2 eV. Each energy had a search for lower electronic states. rev-vdW-DF2's also tested for a magnet, and the other methods have spin only where it found one. Each layer is the lowest that was found with every copy whole and touching the slab, and with no atom of the slab over about 1.8 Å from its site. It has to repeat with the cell, so an order that doesn't fit is missed. Copies may not come within bonding distance, of about 1.25 single bonds, except by metal, Si or B atoms, or as bare P. Nothing here tests a layer against breaking up, or against a compound of the film. The cell holds only a few copies, and some counts can't pack evenly in it. So where the binding jumps, and by how much, depends on the cell as well as on the ligand. ", "known_errors": ["Against 9 binding energies of H, O and small molecules on Ru, Rh and Ir, derived from measurements, the mean absolute error was 0.33 eV (29% of the mean size) in rev-vdW-DF2, 0.49 (43%) in r²SCAN+rVV10, 0.33 (29%) in optB88-vdW and 0.29 (25%) in RPBE. In rev-vdW-DF2, all of them were too strong. RPBE's error is mostly that of NH₃ and two alkanes, which it binds too weakly or not at all. In rev-vdW-DF2, 7 differences between them of over 0.2 eV (0.61 on average) were 25% off, and 100% had the right sign. So rev-vdW-DF2 missed our pass mark (0.2 eV and 25%, with differences under 50% off and 85% right in sign). Trends between faces are barely tested. No measured case had a halogen, a precursor or a large ligand, or was on Mo or a compound.", "Against the 7 densest layers seen in vacuum on Ru and Rh, the mean absolute error was 0.10 of a layer (17% of the mean size) in rev-vdW-DF2, 0.14 (23%) in r²SCAN+rVV10, 0.10 (17%) in optB88-vdW and 0.08 (14%) in RPBE. Ours end where one more molecule binds by under 30 kT, partly at assumed temperatures, and Cl's and Br's were 56% and 31% too dense in rev-vdW-DF2, though slow sticking may limit the measured ones. Against 2 measured falls of binding with coverage on Ru, the mean absolute error was 0.18 eV (41% of the mean size) in rev-vdW-DF2, 0.15 (34%) in r²SCAN+rVV10, 0.18 (40%) in optB88-vdW and 0.07 (16%) in RPBE. So rev-vdW-DF2 met our pass mark (20% in the layers, and 0.2 eV and 50% in the falls). No measured case was of a large ligand, or on Mo or a compound.", "For 42 random fragments and faces, a search twice as long from another seed differed by 0.010 eV a copy on average over 216 counts (4% of their mean change with coverage), and 0.24 at worst, where no atom of the slab had moved by over 0.8 Å. Where one had, it was 0.037 eV a copy on average over 69 counts (11% of their mean change with coverage), and 0.23 at worst.", "In 54 random cases with no spin in the narrower cells, VASP's r²SCAN+rVV10 gave the changes in a copy's mean energy with coverage within 0.011 eV of this program's on average (2.4% of their mean size), and 0.05 eV at worst."], "search": "At each count the learned potential PET-MAD began 80 to 96 relaxations, of ordered and random arrangements and of changes to the lowest. Another learned potential also ranked the lowest, with short anneals. DFT relaxed up to 4 of each count, and a lower one may exist.", "reaction": "chd(g) → chd*", "how_to_read": "A further copy's energy is the mean for those added since the row before. Structures have z from the clean slab's highest atom, and leave out H. Distances between copies leave out H.", "clean_face_in_rev-vdW-DF2": {"sides_Å": [[10.91, 0.0], [-5.46, 9.45]], "repeats_of_its_smallest_cell": 16, "work_function_eV": 5.75, "highest_atoms_Å": "Ir 0.00 0.00 -2.18; Ir -1.36 2.36 -2.18; Ir -2.72 4.72 -2.18; Ir -4.09 7.09 -2.18; Ir 2.73 0.00 -2.18; Ir 1.37 2.36 -2.18; Ir 0.00 4.72 -2.18; Ir -1.36 7.09 -2.18; Ir 5.46 0.00 -2.18; Ir 4.10 2.36 -2.18; Ir 2.73 4.72 -2.18; Ir 1.37 7.09 -2.18; Ir 8.19 0.00 -2.18; Ir 6.83 2.36 -2.18; Ir 5.46 4.72 -2.18; Ir 4.10 7.09 -2.18; Ir 0.01 1.57 0.00; Ir -1.35 3.93 0.00; Ir -2.72 6.29 0.00; Ir -4.08 8.66 0.00; Ir 2.74 1.57 0.00; Ir 1.38 3.93 0.00; Ir 0.01 6.29 0.00; Ir -1.35 8.66 0.00; Ir 5.47 1.57 0.00; Ir 4.11 3.93 0.00; Ir 2.74 6.29 0.00; Ir 1.38 8.66 0.00; Ir 8.20 1.57 0.00; Ir 6.83 3.93 0.00; Ir 5.47 6.29 0.00; Ir 4.11 8.66 0.00"}, "layers": [{"copies": 1, "per_nm²": 1.0, "each_further_copy_eV": {"rev-vdW-DF2": -2.53, "r²SCAN+rVV10": -2.97, "optB88-vdW": -2.38, "RPBE": -0.82, "range": "2.15 eV, 99% of their mean size (0.59 eV without RPBE)", "signs": "agree"}, "in_rev-vdW-DF2": {"copies_by_their_bonds": {"C to 1 Ir (×4)": 1}, "bonds_to_the_slab_Å": {"C–Ir": "2.15 to 2.27"}, "mean_bader_charge_e": -0.08, "work_function_eV": 4.64, "largest_move_of_a_slab_atom_Å": 0.18, "structure_Å": "C -1.93 4.40 2.11; C -3.14 3.56 2.18; C -4.45 4.10 2.33; C -4.66 5.51 2.85; C -3.35 6.25 3.11; C -2.23 5.88 2.14"}}, {"copies": 2, "per_nm²": 1.9, "each_further_copy_eV": {"rev-vdW-DF2": -2.15, "r²SCAN+rVV10": -2.54, "optB88-vdW": -2.09, "RPBE": -0.3, "range": "2.24 eV, 127% of their mean size (0.45 eV without RPBE)", "signs": "agree"}, "mean_of_all_copies_eV": {"rev-vdW-DF2": -2.34, "r²SCAN+rVV10": -2.76, "optB88-vdW": -2.24, "RPBE": -0.56}, "in_rev-vdW-DF2": {"copies_by_their_bonds": {"C to 1 Ir (×4)": 2}, "bonds_to_the_slab_Å": {"C–Ir": "2.14 to 2.27"}, "to_the_nearest_other_copy_Å": "3.46", "mean_bader_charge_e": -0.19, "work_function_eV": 4.14, "largest_move_of_a_slab_atom_Å": 0.23, "structure_Å": "C 4.68 2.16 2.22; C 6.10 2.21 2.25; C 6.77 3.55 2.19; C 6.07 4.65 3.00; C 4.55 4.48 3.12; C 3.95 3.46 2.16; C 11.65 -0.56 2.09; C 11.79 0.91 2.17; C 10.67 1.78 2.35; C 9.37 1.25 2.89; C 9.38 -0.25 3.15; C 10.22 -1.02 2.14"}}, {"copies": 3, "per_nm²": 2.9, "each_further_copy_eV": {"rev-vdW-DF2": -1.84, "r²SCAN+rVV10": -2.25, "optB88-vdW": -1.73, "RPBE": 0.46, "range": "2.71 eV, 173% of their mean size (0.52 eV without RPBE)", "signs": "differ, but only by RPBE's"}, "mean_of_all_copies_eV": {"rev-vdW-DF2": -2.17, "r²SCAN+rVV10": -2.59, "optB88-vdW": -2.07, "RPBE": -0.22}, "in_rev-vdW-DF2": {"copies_by_their_bonds": {"C to 1 Ir (×4)": 3}, "bonds_to_the_slab_Å": {"C–Ir": "2.13 to 2.24"}, "to_the_nearest_other_copy_Å": "3.20 to 3.35", "mean_bader_charge_e": -0.26, "work_function_eV": 3.84, "largest_move_of_a_slab_atom_Å": 0.22, "structure_Å": "C -0.99 7.91 2.23; C -0.39 9.20 2.16; C 1.10 9.24 2.10; C 1.69 8.29 3.13; C 1.25 6.85 2.90; C -0.11 6.71 2.19; C 1.82 1.08 2.17; C 2.42 2.37 2.25; C 1.55 3.58 2.20; C 0.20 3.45 2.93; C -0.26 2.01 3.16; C 0.32 1.05 2.13; C 6.41 6.63 2.18; C 7.58 5.74 2.09; C 7.23 4.28 2.13; C 6.11 3.96 3.12; C 4.83 4.75 2.86; C 5.07 6.15 2.36"}}, {"copies": 4, "per_nm²": 3.9, "each_further_copy_eV": {"rev-vdW-DF2": 1.37, "r²SCAN+rVV10": 1.27, "optB88-vdW": 1.23, "RPBE": 2.49, "range": "1.26 eV, 79% of their mean size (0.14 eV without RPBE)", "signs": "agree"}, "mean_of_all_copies_eV": {"rev-vdW-DF2": -1.29, "r²SCAN+rVV10": -1.62, "optB88-vdW": -1.24, "RPBE": 0.46}, "in_rev-vdW-DF2": {"copies_by_their_bonds": {"C to 1 Ir (×2); H to 1 Ir": 2, "C to 1 Ir (×4)": 1, "C to 1 Ir (×2)": 1}, "bonds_to_the_slab_Å": {"C–Ir": "2.10 to 2.26", "H–Ir": "1.78 to 1.84"}, "to_the_nearest_other_copy_Å": "3.32 to 3.37", "mean_bader_charge_e": -0.23, "work_function_eV": 3.68, "largest_move_of_a_slab_atom_Å": 0.19, "structure_Å": "C -1.22 4.76 3.23; C -0.50 4.70 1.92; C 0.87 4.11 2.08; C 1.67 4.85 3.12; C 0.96 4.70 4.49; C -0.54 4.73 4.39; C 7.44 -0.50 2.08; C 7.33 0.96 2.15; C 8.46 1.81 2.33; C 9.75 1.27 2.91; C 9.69 -0.22 3.18; C 8.86 -0.97 2.14; C -3.13 10.56 3.36; C -2.82 9.97 2.03; C -1.55 9.15 2.08; C -1.60 8.10 3.18; C -1.72 8.83 4.53; C -2.63 10.03 4.49; C 4.98 3.41 3.13; C 5.20 4.19 1.88; C 5.21 5.67 2.09; C 6.16 6.07 3.20; C 5.72 5.39 4.51; C 5.21 3.99 4.33"}}], "denser_layers": "The search stopped once further copies bound over 3.5 eV more weakly than a lone one on PET-MAD. Beyond 3 in the cell further copies are unbound against chd(g) in every method, so those rows are forced packings. A real layer may saturate well before that.", "lower_structures": ["In rev-vdW-DF2, with 4 in the cell, a start in which a copy broke up ended 0.68 eV a cell lower, so that layer is at best metastable."], "whether_the_methods_agree_on_further_copies": {"margin_eV": 0.05, "on_each_member's_sign": {"agree": 3, "disagree": 1}, "on_each_pair's_order": {"agree": 6, "disagree": 0}}, "run_times": ["a search for a fragment's layers with the learned potential PET-MAD (152 atoms): 1,476 s on 16 vCPUs (AMD EPYC).", "anneals by molecular dynamics, and relaxations with a learned potential, and not DFT, 4 runs (110 to 152 atoms): 80 to 130 s each on one shared H100.", "relaxations with a learned potential, and not DFT, 4 runs (110 to 152 atoms): 1 to 2 s each on one shared H100.", "rev-vdW-DF2 relaxation of a slab in our DFT code, 16 runs (96 to 152 atoms): 58 to 477 s each on 16 vCPUs (AMD EPYC, Intel Xeon).", "rev-vdW-DF2 single point on a slab in our DFT code, with a search for lower electronic states, 6 runs (96 to 152 atoms): 37 to 1,078 s each on 16 vCPUs (AMD EPYC).", "r²SCAN+rVV10 single point on a slab in our DFT code, with a search for lower electronic states, 5 runs (96 to 152 atoms): 276 to 460 s each on 16 vCPUs (AMD EPYC).", "optB88-vdW single point on a slab in our DFT code, with a search for lower electronic states, 5 runs (96 to 152 atoms): 70 to 170 s each on 16 vCPUs (AMD EPYC, Intel Xeon).", "RPBE single point on a slab in our DFT code, with a search for lower electronic states, 5 runs (96 to 152 atoms): 52 to 115 s each on 16 vCPUs (AMD EPYC)."]}